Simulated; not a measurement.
{"formula": "Sr2ZnAsP", "space_group": "Cmc2_1", "property": "second-order optical susceptibility", "method": {"name": "r²SCAN perturbation theory to third order, for the electrons at low frequency with the ions held, on the structure from r²SCAN+rVV10", "program": "The DFT code, with our own scripts for the figures over directions", "known_error": "In our tests on CdTe, ZnGeP₂, GaAs and ZnO, whose gaps in r²SCAN are under 1.5 eV, the largest entries were 1.2, 1.2, 1.35 and 3.2 times those measured with infrared light (ZnO's by Zu et al., arXiv:2304.14532), and a smaller entry was far rougher."}, "notes": ["The response has local fields but no excitons, and keeps r²SCAN's own gap, which is about 0.9 eV on its k-mesh, though a mesh can miss the band edges.", "d is half of χ⁽²⁾, in Voigt's notation with x, y and z along a, b and c. Symmetry, and Kleinman's at low frequency, gives the entries that aren't listed, and all change sign in the inverted crystal.", "A powder's d is Kurtz and Perry's root mean square over orientations, which ignores phase matching. The largest d is a size, without its sign."], "caution": "The crystal's structure or ground state is in some doubt; see the notes after the results.", "structure": {"cell": {"a": 4.242, "b": 16.143, "c": 7.559}, "sites": [["Sr", "4a", 0, 0.0352, 0], ["Sr", "4a", 0, 0.2102, 0.3392], ["Zn", "4a", 0, 0.4053, 0.1476], ["As", "4a", 0, 0.4357, 0.7963], ["P", "4a", 0, 0.1642, 0.723]], "relaxed_in": "r²SCAN+rVV10", "starting_structure": "a calculated one from the Open Quantum Materials Database"}, "values": {"powder_d_pm_per_V": 10.6, "largest_d_with_pump_and_harmonic_polarised_alike_pm_per_V": 22.8, "light_polarised_for_that_d": "along c", "d_pm_per_V": {"d33": -22.8, "d32": 8.72, "d31": -3.66}, "refractive_indices_for_light_polarised": {"along a": 2.963, "along b": 2.897, "along c": 2.985}, "miller_ratio_pm_per_V": 0.023}, "ground_state": {"method": "r²SCAN+rVV10", "program": "dft", "energy_above_hull_meV_per_atom": 0, "magnetic_order": "none"}, "notes_on_the_results": {"notes": ["Miller's ratio is the powder's d over the cube of the mean linear susceptibility. The run bounds its own numerical error at 0.19 pm/V in an entry of d.", "The remaining notes are on the crystal's structure and ground state.", "At its size, the gap in r²SCAN+rVV10 is typically 20 to 40% too narrow, by our tests, and can be under half the real one."]}, "run_times": {"this_property": ["r²SCAN DFPT Raman tensors and χ⁽²⁾ with their ground state (10 atoms, 108 k-points, 1,800-point k-mesh for the density and further k-points of its own for the field's response): 12 min on 16 vCPUs (AMD EPYC)."]}}